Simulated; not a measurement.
{"material": "Tl(0001) on Mo-ended Mo₂B(001) (CuAl₂ structure)", "family": "metal films on borides", "design": {"metal": "Tl(0001)", "substrate": "Mo2B(001):Mo"}, "interface": "Tl(0001) on Mo-ended Mo₂B(001) (CuAl₂ structure)", "metal_structure": "hcp", "model": "A clean film on a clean face, at 0 K. It is strained to a common cell with at least six of its atoms to a layer, and never to a smaller one or a multiple of that, even where the two lattices match, so it usually meets the face at many different sites. The work of adhesion is the work to part them, or twice the metal's surface energy if that is less. The contact angle follows from it by the Young–Dupré equation.", "method": "r²SCAN+rVV10 with PAW at 450 eV, in the DFT code. The learned potential PET-MAD searched for the face's reconstruction and the film's placing, and DFT relaxed the lowest that it found, with the ceramic's lower half held and the film's outer layers rigid. There is no dipole correction. Each material's crystal and surface energy, and an insulator's band edges, were calculated once beforehand, and aren't among this design's timed runs.", "check_against_measurements": {"summary": "The work of adhesion was compared with published wetting, mostly read at second hand (Samsonov 1973, Passerone 2006 and 2007, and others). Nearly all is of liquid drops, whose works were divided by 0.78, the median ratio of the liquids' measured tensions to the calculated surface energies. On 18 pairs, changes were 1.21 J/m² off, against 1.36 for predicting none. All 18 were calculated to wet fully, though 13 were measured at over 90°, perhaps on oxidised faces. Each value is then twice the metal's surface energy, whatever the substrate. With one disputed pair, Cu on TiB₂, the method is no better than predicting no change. The height is unchecked. Those pairs are all on TiB₂, ZrB₂ and HfB₂, so the other borides are unchecked, as are films of Sb, Bi and compounds.", "properties": {"work of adhesion": {"bar": "missed, with an error in a change of 1.21 J/m² where at most 0.45 was allowed, and 55% of signs right where 80% were needed", "least_change_taken_as_resolved": "1.3 J/m²"}}}, "warnings": ["This face's ending names its highest atoms, or an ionic crystal's highest cation, which needn't make up its whole outer plane.", "To fit the cell, the film is strained by over 7% in one direction, far more than a thick film would hold. The work to part is that strained film's, while the metal's surface energy, which sets the contact angle and caps the work of adhesion, is the unstrained one."], "work_of_adhesion_J_per_m2": 0.94, "work_to_part_J_per_m2": 2.11, "work_to_part_before_sides_relax_J_per_m2": 2.29, "work_to_part_by_PET_MAD_J_per_m2": 1.68, "given_back_as_sides_relax_J_per_m2": {"film": 0.12, "ceramic": 0.06}, "contact_angle_degrees": 0, "metal_surface_energy_J_per_m2": 0.47, "ceramic_surface_energy_mean_of_both_faces_J_per_m2": 3.36, "first_layer_above_highest_ceramic_atom_angstrom": 2.5, "first_layer_to_nearest_ceramic_atom": {"Tl–Mo": {"least_angstrom": 2.86, "mean_angstrom": 2.93, "film_atoms": 6, "film_atoms_near_the_least": 6, "near_means_within_angstrom": 0.35}, "Tl–B": {"least_angstrom": 3.37, "mean_angstrom": 3.9, "film_atoms": 6, "film_atoms_near_the_least": 1, "near_means_within_angstrom": 0.35}}, "in_the_top_angstrom_of_a_cell_of_the_bare_face": "4 Mo and 1 B", "area_angstrom2": 61.2, "film_principal_strains": [0.0567, -0.0849], "angle_as_laid_between_film_shortest_in_plane_bond_and_face_shortest_repeat_degrees": 0.0, "k_mesh": [5, 3, 1], "crystals": ["Mo₂B is indexed in I4/mcm, with a = 5.530 Å, c = 4.740 Å, as DFT relaxed it. It started from the Crystallography Open Database's entry 1511240, which PET-MAD relaxed first."], "structure_relaxed_by_PET_MAD": {"cell_angstrom": [[5.53, 0.0, 0.0], [0.0, 11.06, 0.0], [0.0, 0.0, 29.859]], "elements": ["Mo", "Mo", "Mo", "Mo", "Mo", "Mo", "Mo", "Mo", "B", "B", "B", "B", "Mo", "Mo", "Mo", "Mo", "Mo", "Mo", "Mo", "Mo", "B", "B", "B", "B", "Mo", "Mo", "Mo", "Mo", "Mo", "Mo", "Mo", "Mo", "B", "B", "B", "B", "Mo", "Mo", "Mo", "Mo", "Mo", "Mo", "Mo", "Mo", "B", "B", "B", "B", "Tl", "Tl", "Tl", "Tl", "Tl", "Tl", "Tl", "Tl", "Tl", "Tl", "Tl", "Tl", "Tl", "Tl", "Tl", "Tl", "Tl", "Tl", "Tl", "Tl", "Tl", "Tl", "Tl", "Tl"], "positions_angstrom": [[3.676, 9.988, 13.3], [3.641, 4.497, 13.255], [1.1, 9.173, 13.291], [1.036, 3.633, 13.289], [1.887, 6.56, 13.26], [1.869, 1.062, 13.301], [4.491, 7.415, 13.292], [4.431, 1.889, 13.294], [2.782, 8.291, 11.906], [2.75, 2.766, 11.906], [5.531, -0.0, 12.448], [5.53, 5.526, 12.36], [0.904, 7.326, 10.956], [0.885, 1.779, 10.968], [3.744, 6.432, 10.954], [3.743, 0.891, 10.968], [4.648, 9.281, 10.969], [4.627, 3.734, 10.954], [1.788, 10.167, 10.97], [1.787, 4.626, 10.954], [2.774, 8.302, 9.897], [2.76, 2.756, 9.89], [0.001, -0.0, 9.652], [0.0, 5.53, 9.656], [3.703, 10.123, 8.545], [3.703, 4.593, 8.545], [0.938, 9.233, 8.545], [0.938, 3.702, 8.545], [1.828, 6.468, 8.545], [1.828, 0.938, 8.545], [4.593, 7.358, 8.545], [4.593, 1.828, 8.545], [0.0, 11.06, 7.391], [0.0, 5.53, 7.391], [2.765, 8.295, 7.383], [2.765, 2.765, 7.383], [0.929, 7.368, 6.202], [0.929, 1.838, 6.202], [3.692, 6.459, 6.202], [3.692, 0.929, 6.202], [4.601, 9.222, 6.202], [4.601, 3.692, 6.202], [1.838, 10.131, 6.202], [1.838, 4.601, 6.202], [2.765, 8.295, 5.5], [2.765, 2.765, 5.5], [0.0, 11.06, 5.506], [0.0, 5.53, 5.506], [5.636, 1.766, 15.893], [2.756, -0.033, 15.91], [5.527, 5.515, 15.546], [2.787, 3.545, 15.868], [5.416, 9.207, 15.903], [2.724, 7.448, 15.897], [2.087, 2.034, 18.725], [4.844, 0.185, 18.713], [2.069, 5.703, 18.669], [4.86, 3.909, 18.511], [2.075, 9.385, 18.707], [4.843, 7.516, 18.663], [4.526, 2.017, 21.601], [1.761, 0.173, 21.601], [4.526, 5.703, 21.601], [1.761, 3.86, 21.601], [4.526, 9.39, 21.601], [1.761, 7.547, 21.601], [0.84, 2.017, 24.359], [3.605, 0.173, 24.359], [0.84, 5.703, 24.359], [3.605, 3.86, 24.359], [0.84, 9.39, 24.359], [3.605, 7.547, 24.359]]}, "structure_relaxed_by_DFT": {"cell_angstrom": [[5.53, 0.0, 0.0], [0.0, 11.06, 0.0], [0.0, 0.0, 29.859]], "elements": ["Mo", "Mo", "Mo", "Mo", "Mo", "Mo", "Mo", "Mo", "B", "B", "B", "B", "Mo", "Mo", "Mo", "Mo", "Mo", "Mo", "Mo", "Mo", "B", "B", "B", "B", "Mo", "Mo", "Mo", "Mo", "Mo", "Mo", "Mo", "Mo", "B", "B", "B", "B", "Mo", "Mo", "Mo", "Mo", "Mo", "Mo", "Mo", "Mo", "B", "B", "B", "B", "Tl", "Tl", "Tl", "Tl", "Tl", "Tl", "Tl", "Tl", "Tl", "Tl", "Tl", "Tl", "Tl", "Tl", "Tl", "Tl", "Tl", "Tl", "Tl", "Tl", "Tl", "Tl", "Tl", "Tl"], "positions_angstrom": [[3.717, 10.059, 13.233], [3.677, 4.588, 13.198], [1.076, 9.167, 13.237], [1.018, 3.694, 13.258], [1.838, 6.462, 13.196], [1.859, 1.013, 13.239], [4.507, 7.367, 13.267], [4.462, 1.902, 13.226], [2.79, 8.286, 11.986], [2.742, 2.776, 11.967], [5.547, 0.006, 12.332], [5.524, 5.529, 12.19], [0.929, 7.338, 10.929], [0.901, 1.792, 10.935], [3.728, 6.459, 10.916], [3.737, 0.914, 10.933], [4.632, 9.268, 10.937], [4.602, 3.726, 10.924], [1.806, 10.145, 10.939], [1.8, 4.604, 10.914], [2.773, 8.307, 9.826], [2.757, 2.754, 9.828], [0.003, -0.001, 9.692], [-0.0, 5.532, 9.701], [3.703, 10.123, 8.545], [3.703, 4.593, 8.545], [0.938, 9.233, 8.545], [0.938, 3.702, 8.545], [1.828, 6.468, 8.545], [1.828, 0.938, 8.545], [4.593, 7.358, 8.545], [4.593, 1.828, 8.545], [0.0, 11.06, 7.391], [0.0, 5.53, 7.391], [2.765, 8.295, 7.383], [2.765, 2.765, 7.383], [0.929, 7.368, 6.202], [0.929, 1.838, 6.202], [3.692, 6.459, 6.202], [3.692, 0.929, 6.202], [4.601, 9.222, 6.202], [4.601, 3.692, 6.202], [1.838, 10.131, 6.202], [1.838, 4.601, 6.202], [2.765, 8.295, 5.5], [2.765, 2.765, 5.5], [0.0, 11.06, 5.506], [0.0, 5.53, 5.506], [5.654, 1.798, 15.824], [2.722, -0.012, 15.846], [5.498, 5.538, 15.564], [2.777, 3.53, 15.76], [5.331, 9.226, 15.828], [2.667, 7.523, 15.77], [2.066, 1.968, 18.582], [4.807, 0.106, 18.557], [2.075, 5.622, 18.483], [4.852, 3.84, 18.418], [2.019, 9.287, 18.562], [4.819, 7.394, 18.478], [4.512, 2.038, 21.409], [1.747, 0.194, 21.409], [4.512, 5.724, 21.409], [1.747, 3.881, 21.409], [4.512, 9.411, 21.409], [1.747, 7.568, 21.409], [0.825, 2.037, 24.167], [3.59, 0.194, 24.167], [0.825, 5.724, 24.167], [3.59, 3.881, 24.167], [0.825, 9.411, 24.167], [3.59, 7.568, 24.167]]}, "work_of_adhesion_is_capped": "The calculated work to part is larger than the metal's own work of cohesion, so the work of adhesion is the latter. The work to part is the interface's, and a margin of under about 0.1 J/m² doesn't settle which would break first.", "run_times": ["search of a film's placings with PET-MAD (72 atoms): 49 s on 16 vCPUs (AMD EPYC).", "r²SCAN+rVV10 relaxation of a slab, 5 runs (24 to 72 atoms): 89 to 460 s each on 16 vCPUs (Intel Xeon)."]}